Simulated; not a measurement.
{"formula": "Be3Al2Si6O18", "space_group": "P6/mcc", "property": "band gap", "method": {"name": "HSE06, without phonons or spin–orbit coupling, but for the values that name the coupling", "program": "dft"}, "structure": {"cell": {"a": 9.215, "c": 9.212}, "sites": [["Be", "6f", 0.5, 0, 0.25], ["Al", "4c", "1/3", "2/3", 0.25], ["Si", "12l", 0.1157, 0.3881, 0], ["O", "12l", 0.0738, 0.7633, 0], ["O", "24m", 0.1453, 0.4991, 0.1454]], "relaxed_in": "r²SCAN", "starting_structure": "a measured one from the Crystallography Open Database"}, "values": {"band_gap_eV": 7.23, "gap_type": "indirect", "valence_top_at": "K", "conduction_bottom_at": "Γ", "least_direct_gap_eV": 7.32, "least_direct_gap_at": "Γ", "band_gap_with_spin_orbit_eV": 7.23}, "measured": ["Measured: band gap 8.9 eV (single crystal, 300 K, estimate from VUV reflection and luminescence excitation spectra)."], "ground_state": {"method": "r²SCAN", "program": "dft", "energy_above_hull_meV_per_atom": 0, "band_gap_eV": 6.14, "magnetic_order": "none"}, "notes_on_the_results": {"notes": ["Spin–orbit coupling doesn't change the gap in r²SCAN on this structure, and so is taken not to change HSE06's."], "on_the_method": {"known_error": "In our tests on 19 crystals other than halides to which it gave over 6 eV, HSE06 missed the measured gap, mostly an edge of absorption, by 0.65 eV on average, and was usually too narrow."}}, "run_times": {"this_property": ["HSE06 single point with band energies (58 atoms, 2×2×2 k-mesh, bands at 2 k-points): 70 s on 16 vCPUs (Intel Xeon).", "r²SCAN+SOC single point with band energies (58 atoms, 3×3×3 k-mesh, with a search for the band edges over many further k-points): 32 s on 16 vCPUs (AMD EPYC).", "Together these used 27 vCPU-minutes.", "Of these, the runs added for a study of the band edges with spin–orbit coupling (methods run: r²SCAN+SOC) used 8.5 vCPU-minutes.", "A calculation may also rest on runs that weren't added for it."]}}